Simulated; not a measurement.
{"step": "SiH3N(C(CH3)(NCH3))(CH3)* → Me-amd* + SiH3*", "abbreviations": {"Me-amd": "N,N'-dimethylacetamidinate, C4H9N2"}, "face": "NiSi₂(111)", "about": "Part of a network of reactions for the thermal atomic layer deposition of NiSi2 on itself. The slab was cut from the crystal at rev-vdW-DF2's lattice (a = 5.437 Å), and is 10.9 Å thick, with its lowest 50% of atoms held and Si outermost. In rev-vdW-DF2 it had the lowest surface energy of 18 endings of 9 low-index faces that aren't polar, each in its smallest cell, at chemical potentials midway between those of the film's equilibria with its two neighbouring solids. In rev-vdW-DF2's tests of this slab with Cl, CO and an adatom, a finer k-mesh than the energies' moved an energy of adsorption by up to 0.02 eV (2.5%), a wider cell (where the site was the same) by 0.009 eV (1.1%), and more held layers by 0.01 eV (1.2%), where the percentages are of those energies' mean size.", "method": "Plane-wave PAW DFT in our DFT code. rev-vdW-DF2 made the structures and vibrations, from starts that learned potentials proposed, and r²SCAN+rVV10, optB88-vdW and RPBE are single points on those structures. optB88-vdW is close kin to rev-vdW-DF2, so their agreement shows little, and RPBE has no dispersion, so it binds large fragments too weakly. A star marks what is adsorbed. Each fragment is alone in its cell on a clean face, where a film that grows is crowded and rough. Energies are electronic, with no zero-point energy unless they say so. The slab is Ni36Si72, with its lowest 54 atoms held, in a cell of 1.15 nm² by 27.5 Å, with a dipole correction. Its k-mesh is 2×2 shifted for structures and 3×3 shifted for energies, which are extrapolated from a Gaussian smearing of 0.2 eV. Each energy had a search for lower electronic states. rev-vdW-DF2's also tested for a magnet, and the other methods have spin only where it found one. Wavenumbers are with the slab held still, so by the reduced mass the stretch of a bond to one of its atoms is too low, by up to about half where that atom is much the lighter. Reactants and products are each at their lowest found, and apart, from runs that aren't among those timed here. For a metal complex that any cycle doses, a whole silane, H2, O2, O3 and N2O, that is only among the forms in which it lands from the gas. Free molecules and solids were relaxed in rev-vdW-DF2 too, in cells and meshes of their own, and each method has one cutoff for them and the slab. Atoms count as bonded within 1.22 times the sum of their covalent radii plus 0.1 Å, and hollows of different stacking aren't told apart.", "search": "The learned potential PET-MAD began 18 scans and 40 guesses with the bonds half made, and refined the lowest, which it also tried at 24 other places. Another learned potential climbed from 32 copies of the lowest tops. DFT tried 2 of the lowest paths, and a lower one may exist. Moves between sites and conformers are taken to be faster than the step. One calculator jumped between all these structures, which is the likely cause of any warning on its trajectory's energy.", "known_errors": ["Against 15 barriers of small molecules on Ru, Rh, Ir and NiAl, derived from measurements (three are those of functionals that match molecular beams, one of them RPBE), the mean absolute error was 0.41 eV (46% of the mean size) in rev-vdW-DF2, 0.50 (55%) in r²SCAN+rVV10, 0.35 (39%) in optB88-vdW and 0.16 (18%) in RPBE. On average rev-vdW-DF2 put the 7 from the gas 0.56 eV (77%) too low, the 5 splittings on the surface 0.29 eV (31%) too low and the 3 recombinations 0.28 eV (22%) too high. In rev-vdW-DF2, 29 differences between them of over 0.2 eV (0.87 on average) were 58% off, and 86% had the right sign. So rev-vdW-DF2 missed our pass mark (0.2 eV and 25%, with differences under 50% off and 85% right in sign). RPBE met it. Trends between faces are barely tested. No measured case had a halogen, a precursor or a large ligand, or was on Mo or a silicide.", "A random 162 steps were searched again on PET-MAD alone, about three times as hard and from another seed. In rev-vdW-DF2 its top was over 0.1 eV lower (about 14% of a typical barrier) in 24, and that much higher in 11. Only 10 of the lower ones were converged saddles that lead to the products, and those were at most 0.5 eV lower.", "As a test of the program alone, VASP made r²SCAN+rVV10 single points on the same structures for 1099 steps of smaller fragments without spin. Its barriers differed from our DFT code's by a mean 0.004 eV (0.6% of their mean size), and by at most 0.03."], "outcome": "The top is a saddle that was converged on DFT's forces, with a negative curvature along its mode. DFT relaxations from its two sides gave the structures before and after it. Those could stop at 0.05 eV/Å, so either may be a shelf and no true minimum.", "top_above_the_reactants_eV": {"rev-vdW-DF2": 0.37, "r²SCAN+rVV10": 0.35, "optB88-vdW": 0.39, "RPBE": 0.41, "range": "0.06 eV, 16% of their mean size (0.04 eV without RPBE)"}, "top_above_the_free_molecule_eV": {"rev-vdW-DF2": -0.72, "r²SCAN+rVV10": -0.86, "optB88-vdW": -0.78, "RPBE": 0.75, "range": "1.61 eV, 207% of their mean size (0.14 eV without RPBE)", "signs": "differ, but only by RPBE's"}, "reaction_energy_eV": {"rev-vdW-DF2": -0.78, "r²SCAN+rVV10": -0.94, "optB88-vdW": -0.78, "RPBE": -0.99, "range": "0.21 eV, 24% of their mean size (0.16 eV without RPBE)", "signs": "agree"}, "rates": {"about": "By transition-state theory, at kT/h over the highest in free energy of the top and the two sides, with no tunnelling, diffusion or count of equivalent paths. Where two fragments meet, a constant is per site, and is to be multiplied by both coverages. The adsorbate's atoms vibrate harmonically on a rigid slab, with imaginary modes and those under 50 cm⁻¹ raised to that, which understates the entropy of what is loosely bound.", "°C": [200, 300, 400], "forward": {"rev-vdW-DF2_zero_point_change_to_the_top_eV": 0.0, "rev-vdW-DF2_prefactor_over_the_top_at_300_°C_per_s": "1.5e+12", "log10_rate_constant_per_s": {"rev-vdW-DF2": [8.3, 8.9, 9.4], "r²SCAN+rVV10": [8.4, 9.1, 9.5], "optB88-vdW": [8.1, 8.8, 9.3], "RPBE": [7.8, 8.5, 9.1], "range": [0.6, 0.6, 0.4], "range_without_RPBE": [0.3, 0.3, 0.2]}}, "backward": {"rev-vdW-DF2_zero_point_change_to_the_top_eV": 0.01, "rev-vdW-DF2_prefactor_over_the_top_at_300_°C_per_s": "6.8e+11", "log10_rate_constant_per_s": {"rev-vdW-DF2": [-0.5, 1.6, 3.1], "r²SCAN+rVV10": [-2.0, 0.4, 2.1], "optB88-vdW": [-0.7, 1.5, 3.0], "RPBE": [-3.2, -0.6, 1.2], "range": [2.7, 2.2, 1.9], "range_without_RPBE": [1.5, 1.2, 1.0]}}, "from_the_gas": {"about": "Of an ideal gas that is trapped at every collision, and then either leaves or takes this step, on 15 sites a nm².", "collisions_per_site_and_s_at_10_Pa": [7500.0, 6800.0, 6300.0], "log10_chance_per_collision": {"rev-vdW-DF2": [-0.2, -1.1, -1.9], "r²SCAN+rVV10": [0.0, -0.3, -0.9], "optB88-vdW": [-0.1, -0.6, -1.4], "RPBE": [-15.6, -14.0, -12.9], "range": [15.6, 13.7, 12.0], "range_without_RPBE": [0.2, 0.8, 1.0]}}}, "in_rev-vdW-DF2": {"apart": {"SiH3N(C(CH3)(NCH3))(CH3)*": "N to 1 Si", "Me-amd*": "N to 1 Si (×2)", "SiH3*": "Si to 1 Si"}, "along_the_path": {"before": {"eV_against_the_top_on_the_structures_mesh": -0.32, "parting_N11–Si16_Å": 1.8, "bonded": "N to 1 Si"}, "top": {"eV_against_the_top_on_the_structures_mesh": 0.0, "parting_N11–Si16_Å": 1.87, "bonded": "N to 1 Si; Si to 1 Si"}, "after": {"eV_against_the_top_on_the_structures_mesh": -1.16, "parting_N11–Si16_Å": 3.92, "bonded": "N to 1 Si (×2); Si to 1 Si"}}, "at_the_top": {"bonds_to_the_slab_Å": {"N5–Si(s)": [1.88], "Si16–Si(s)": [2.9]}, "own_bonds_Å": {"C1–N5": 1.47, "N5–C6": 1.36, "C6–C7": 1.5, "C6–N11": 1.33, "N11–C12": 1.47, "N11–Si16": 1.87, "Si16–H17": 1.49, "Si16–H18": 1.51, "Si16–H19": 1.5}, "bader_charge_e": -0.25, "bader_charges_e": {"C1": 0.3, "N5": -1.35, "C6": 1.01, "C7": 0.01, "N11": -1.38, "C12": 0.31, "Si16": 2.56}, "work_function_eV": {"clean": 4.74, "with_it": 3.62}, "largest_move_of_a_slab_atom_Å": 0.12, "wavenumbers_cm-1": "150i 49 63 77 102 113 141 158 211 224 250 260 295 306 348 406 438 495 528 566 647 667 821 839 931 958 973 984 1024 1082 1093 1104 1113 1147 1336 1341 1379 1405 1408 1421 1429 1434 1444 1449 1496 1984 2102 2137 2902 2931 2932 2988 2991 3004 3024 3028 3078", "structure_Å": "C1 0.00 0.00 2.57; H2 0.38 0.98 2.24; H3 0.04 -0.05 3.67; H4 -1.05 -0.08 2.26; N5 0.73 -1.13 1.98; C6 1.87 -1.51 2.61; C7 2.72 -0.49 3.32; H8 2.29 0.51 3.26; H9 2.88 -0.76 4.38; H10 3.71 -0.45 2.84; N11 2.27 -2.78 2.59; C12 3.63 -3.11 3.06; H13 3.87 -4.13 2.73; H14 4.38 -2.44 2.62; H15 3.68 -3.07 4.16; Si16 1.11 -4.25 2.55; H17 -0.10 -3.53 3.03; H18 0.56 -5.38 1.72; H19 1.80 -4.96 3.68; Si(s) 0.58 -1.27 0.11; Si(s) 2.50 -4.56 0.02"}}, "notes": ["SiH3N(C(CH3)(NCH3))(CH3)* is taken as it lands from the gas, with no full bond from its Si to the slab. A form with one may be much lower, and may be the one in which it lands on another face.", "In RPBE the reactant lies above the free molecule at this structure, so that method's rates here mean little."], "doubts": ["Some of these results are doubtful; see the notes after them."], "notes_on_the_results": {"doubts": ["On PET-MAD the molecule broke as it landed in 21 of 112 tries, so it probably also has a faster way to split than this one."]}, "run_times": ["a search for a fragment's poses with the learned potential PET-MAD (127 atoms): 1,330 s on 16 vCPUs (AMD EPYC).", "a search for a step's saddles with the learned potential PET-MAD (127 atoms): 2,659 s on 16 vCPUs (Intel Xeon).", "rev-vdW-DF2 search for a saddle and its ends in our DFT code, with the learned potential PET-MAD choosing the steps (127 atoms): 1,629 s on 16 vCPUs (Intel Xeon).", "rev-vdW-DF2 relaxation of a slab in our DFT code (108 atoms): 33 s on 16 vCPUs (AMD EPYC).", "rev-vdW-DF2 single point on a slab in our DFT code, with a search for lower electronic states, 3 runs (108 to 127 atoms): 26 to 515 s each on 16 vCPUs (AMD EPYC, Intel Xeon).", "r²SCAN+rVV10 single point on a slab in our DFT code, with a search for lower electronic states, 2 runs (108 to 127 atoms): 128 to 232 s each on 16 vCPUs (AMD EPYC).", "optB88-vdW single point on a slab in our DFT code, with a search for lower electronic states, 2 runs (108 to 127 atoms): 47 to 60 s each on 16 vCPUs (AMD EPYC).", "RPBE single point on a slab in our DFT code, with a search for lower electronic states, 2 runs (108 to 127 atoms): 41 to 45 s each on 16 vCPUs (AMD EPYC).", "searches for saddles and their ends with a learned potential, and not DFT (127 atoms): 25 s on one shared H100.", "rev-vdW-DF2 force constants of an adsorbate by finite differences in our DFT code, 4 runs (127 atoms): 690 to 850 s each on 16 vCPUs (AMD EPYC, Intel Xeon)."]}